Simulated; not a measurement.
{"formula": "MnTa3S8", "space_group": "P6_3mc", "property": "relaxed structure and formation energy", "method": {"name": "r²SCAN", "program": "dft", "known_error": "On magnetic metals in our tests, it missed measured formation enthalpies by 0.08 eV per atom and volumes by 2% on average. Its competing phases and elements may have used any of our builds. Put on one zero, their energies agreed within 0.13 meV per atom in nine of ten, but about one magnetic run in fifty ended in another state."}, "notes": ["A learned potential took the relaxation's first steps, and DFT finished it. No distortion of lower symmetry was looked for, except any that an order of spins or orbitals brings, so the crystal may be unstable against one.", "The values with spin–orbit coupling rest on a further run, with no atom moved and the spins started along c. All the others leave it out.", "The hull is built from a list of measured and predicted phases of these elements, in the same method. Most of those were relaxed by a learned potential and then loosely by DFT, which in a few left the potential's cell as it was.", "In our tests the cohesive energies of 22 transition metals missed by 0.4 eV per atom on average, and a compound carries its elements' errors in proportion.", "The states at the Fermi level are averaged over about 0.1 eV.", "A label such as S1 counts that element's sites, in the structure's order.", "Our list of phases has no other structure of this formula, so none was compared.", "Without a U, r²SCAN can turn an insulating sulfide or selenide with moments into a metal, as r²SCAN did GaV₄S₈ in our tests, though most such metals had no gap in HSE06 either.", "r²SCAN can give a metal moments that are too large, or that the real one lacks, and can choose the wrong order."], "structure": {"cell": {"a": 6.937, "c": 11.701}, "sites": [["Mn", "2b", "1/3", "2/3", 0], ["Ta", "6c", 0.1664, 0.8336, 0.2534], ["S", "2a", 0, 0, 0.128], ["S", "2b", "1/3", "2/3", 0.3781], ["S", "6c", 0.1655, 0.8345, 0.8702], ["S", "6c", 0.4966, 0.5034, 0.1286]], "relaxed_in": "r²SCAN", "before_relaxation": {"source": "a calculated one from the Alexandria database", "space_group": "P6_3mc", "cell": {"a": 6.897, "c": 11.652}, "sites": [["Mn", "2b", "1/3", "2/3", 0], ["Ta", "6c", 0.1656, 0.8344, 0.2503], ["S", "2a", 0, 0, 0.1212], ["S", "2b", "1/3", "2/3", 0.3765], ["S", "6c", 0.1688, 0.8312, 0.8678], ["S", "6c", 0.4967, 0.5033, 0.1205]]}}, "values": {"formation_energy_eV_per_atom": -1.076, "energy_above_hull_meV_per_atom": 27, "cohesive_energy_eV_per_atom": 5.3, "band_gap_eV": 0.0, "states_at_fermi_level_per_eV_per_atom": 0.29, "unenhanced_sommerfeld_coefficient_mJ_per_K2_per_mol_of_atoms": 0.68, "density_g_per_cm3": 5.82, "volume_Å3_per_atom": 20.32, "magnetic_order": "ferromagnetic", "kind_of_order_is_decided_in_this_method": true, "net_moment_μB_per_formula_unit": 4.41, "formation_energy_with_spin_orbit_eV_per_atom": -1.073, "band_gap_with_spin_orbit_eV": 0.0, "states_at_fermi_level_with_spin_orbit_per_eV_per_atom": 0.29, "dimensions_of_bonding": 3, "is_polar": true, "nearest_neighbours_Å": {"Ta–S": 2.42, "Mn–S": 2.47}, "neighbours": {"Mn": "6 S (3 at 2.47 and 3 at 2.52 Å) [MnS₆ octahedron, angles 87 to 93°]", "Ta": "6 S (2 at 2.42, 2 at 2.46 and 2 at 2.48 Å) [TaS₆ octahedron]", "S1": "3 Ta at 2.48 Å", "S2": "3 Ta at 2.48 Å", "S3": "2 Ta at 2.42 Å and 1 Mn at 2.52 Å", "S4": "2 Ta at 2.46 Å and 1 Mn at 2.47 Å"}, "shortest_distances_of_other_pairs_Å": {"Ta–Ta": 3.46, "Mn–Ta": 3.58}, "lowest_mixture_of_other_formulas": [{"formula": "TaS3", "space_group": "C2/m", "share_of_atoms": 0.467, "formation_energy_eV_per_atom": -0.946}, {"formula": "MnTa4S8", "space_group": "P6_3/mmc", "share_of_atoms": 0.433, "formation_energy_eV_per_atom": -1.269, "structure_is_from": "the Materials Project"}, {"formula": "MnS", "space_group": "F-43m", "share_of_atoms": 0.1, "formation_energy_eV_per_atom": -1.12, "structure_is_from": "the Materials Project"}], "energy_above_that_mixture_meV_per_atom": 27}, "notes_on_the_results": {"notes": ["Through its 6 S, Mn shares edges with 3 Ta, and corners with 6 Ta. Through its 6 S, Ta shares edges with 1 Mn and 4 Ta, and corners with 2 Mn.", "The formation energy is relative to antiferromagnetic δ-Mn (lower in r²SCAN than its usual form), bcc Ta and orthorhombic S₈.", "The MnS in the mixture lies 45 meV per atom below its usual form, which is in space group Fm-3m (COD 9008675)."]}, "run_times": {"relaxation_and_ground_state": ["The learned potential PET-OMat, first guess at the structure, which DFT may not use (24 atoms): 15 s on 4 vCPUs (AMD EPYC).", "r²SCAN single point (24 atoms, 32 k-points, spin-polarised): 26 s on 4 vCPUs (AMD EPYC).", "r²SCAN single point, 12 runs (spin-polarised): from 10 s (24 atoms, 75 k-points, light settings) to 2.3 min (48 atoms, 120 k-points) on 16 vCPUs (AMD EPYC), summing to 8.0 min.", "r²SCAN relaxation (24 atoms, 144 k-points, spin-polarised, 8 steps): 41 s on 16 vCPUs (AMD EPYC).", "r²SCAN single point (48 atoms, 90 k-points, spin-polarised): 26 min on 32 vCPUs (Intel Xeon).", "r²SCAN single point with band energies (24 atoms, 240 k-points, bands at 64 k-points, spin-polarised): 49 s on 16 vCPUs (AMD EPYC).", "r²SCAN single point with density of states (24 atoms, 75 k-points, 600-point k-mesh for the density of states, spin-polarised): 31 s on 16 vCPUs (AMD EPYC).", "r²SCAN+SOC single point with density of states (24 atoms, 75 k-points, 600-point k-mesh for the density of states): 42 s on 16 vCPUs (AMD EPYC).", "Together these used 17 vCPU-hours."]}}